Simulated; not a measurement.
{"formula": "BaSr3Ca2Mo2O12", "space_group": "R3m", "property": "dielectric response", "method": {"name": "r²SCAN perturbation theory, at 0 K", "program": "dft"}, "notes": ["The indices and the reflectance, at normal incidence, hold well below the gap and above the vibrations, and the polarisability is by Clausius and Mossotti's relation. A single permittivity is a mean over directions, and the single index and the reflectance follow from the mean electronic permittivity. The principal indices are listed lowest first, and the birefringence is their spread.", "Tensors have x along a and y in the plane of a and b, and a Born tensor is that of the atom at its site's listed position, with a row for each direction of the field. An element's sites are numbered in the structure's order.", "The listed frequencies are harmonic, at Γ and transverse, with each degenerate set given once, and a negative one is imaginary. Stability away from Γ wasn't calculated.", "The remaining notes are on the crystal's structure and ground state.", "The gap in r²SCAN is typically 20 to 30% too narrow, by our tests."], "caution": "Some of these results are doubtful; see the notes after them.", "values": {"static_permittivity": null, "electronic_permittivity": 4.32, "ionic_permittivity": null, "refractive_index": 2.08, "principal_refractive_indices": [2.07, 2.082, 2.082], "birefringence": 0.013, "reflectance_below_the_gap": 0.123, "electronic_polarisability_Å3_per_formula_unit": 35.8, "static_permittivity_tensor": null, "electronic_permittivity_tensor": [[4.34, 0, 0], [0, 4.34, 0], [0, 0, 4.28]], "born_charges_e": [{"site": "Ba", "mean": 2.73, "tensor": [[2.69, 0, 0], [0, 2.69, 0], [0, 0, 2.81]]}, {"site": "Sr1", "mean": 2.55, "tensor": [[2.69, 0, 0], [0, 2.69, 0], [0, 0, 2.28]]}, {"site": "Sr2", "mean": 2.56, "tensor": [[2.47, 0, 0], [0, 2.47, 0], [0, 0, 2.73]]}, {"site": "Sr3", "mean": 2.56, "tensor": [[2.64, 0, 0], [0, 2.64, 0], [0, 0, 2.41]]}, {"site": "Ca1", "mean": 3.21, "tensor": [[3.21, 0, 0], [0, 3.21, 0], [0, 0, 3.22]]}, {"site": "Ca2", "mean": 3.25, "tensor": [[3.21, 0, 0], [0, 3.21, 0], [0, 0, 3.35]]}, {"site": "Mo1", "mean": 7.16, "tensor": [[7.27, 0, 0], [0, 7.27, 0], [0, 0, 6.95]]}, {"site": "Mo2", "mean": 7.3, "tensor": [[7.33, 0, 0], [0, 7.33, 0], [0, 0, 7.23]]}, {"site": "O1", "mean": -2.59, "tensor": [[-3.05, 0.67, 0.99], [0.67, -2.28, -0.57], [1.07, -0.62, -2.45]]}, {"site": "O2", "mean": -2.6, "tensor": [[-3.08, 0.79, 0.98], [0.79, -2.17, -0.57], [1.06, -0.61, -2.56]]}, {"site": "O3", "mean": -2.62, "tensor": [[-3.03, 0.75, 1.04], [0.75, -2.17, -0.6], [1.02, -0.59, -2.67]]}, {"site": "O4", "mean": -2.62, "tensor": [[-3.03, 0.73, 1.06], [0.73, -2.19, -0.61], [0.93, -0.54, -2.65]]}], "infrared_active_frequencies_cm-1": [-150, -79, -39, 53, 60, 70, 73, 92, 92, 101, 105, 131, 183, 205, 245, 252, 291, 299, 315, 344, 348, 382, 394, 403, 411, 433, 585, 591, 611, 613, 615, 784, 837, 842], "permittivity_that_each_adds": null, "other_optical_frequencies_cm-1": [-169, -126, 55, 140], "highest_polar_longitudinal_frequency_cm-1": 842}, "structure": {"cell": {"a": 5.842, "c": 28.94}, "sites": [["Ba", "3a", 0, 0, -0.0011], ["Sr", "3a", 0, 0, 0.2416], ["Sr", "3a", 0, 0, 0.4948], ["Sr", "3a", 0, 0, 0.7472], ["Ca", "3a", 0, 0, 0.1242], ["Ca", "3a", 0, 0, 0.6242], ["Mo", "3a", 0, 0, 0.3753], ["Mo", "3a", 0, 0, 0.8747], ["O", "9b", 0.1568, 0.8432, 0.3394], ["O", "9b", 0.1559, 0.8441, 0.8376], ["O", "9b", 0.1798, 0.8202, 0.58], ["O", "9b", 0.1822, 0.8178, 0.0823]], "relaxed_in": "r²SCAN", "starting_structure": "a calculated one from the Materials Project"}, "ground_state": {"method": "r²SCAN", "program": "dft", "energy_above_hull_meV_per_atom": 52, "magnetic_order": "none"}, "notes_on_the_results": {"notes": ["The static permittivity is too unsure to count as a result. A vibration at Γ is imaginary, at 169i cm⁻¹, so in r²SCAN the crystal would distort, unless zero-point motion or heat holds it. The ions' response holds only at a minimum. Moving the atoms along the vibration at 169i cm⁻¹ would lower the space group to R3. From the electrons and the real vibrations alone, the static permittivity would be 40.3 in the plane of a and b and 54.4 along c, with a mean of 45.0. That leaves out a polar vibration that came out imaginary or at zero, so a real crystal's value may be far higher for a field along that vibration's dipole.", "The lowest optical vibration's kinetic energy is 100% O, and the highest one's 100% O.", "By site, the lowest vibration's kinetic energy is 36% O3, 30% O2 and 29% O4."], "on_the_method": {"known_error": "In our tests against measurements, in r²SCAN, electronic permittivities under 5, in transition metals' compounds, were typically 10% off (4 crystals)."}}, "run_times": {"this_property": ["r²SCAN DFPT Γ-point phonons, permittivity and Born charges with their ground state (20 atoms, 64 k-points, further k-points of its own for the field's response): 7.0 min on 4 vCPUs (Intel Xeon Platinum 8488C)."]}}